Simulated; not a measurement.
{"material": "amorphous Nb₀.₈Ti₀.₂O₂.₀₆N₀.₂₃ on 4H-SiC", "family": "amorphous insulators on GaN and silicon carbide", "design": {"channel": "4H-SiC", "host": "Nb", "guest": "Ti", "share": 0.2, "nitrogen": 0.1}, "what": "one cell of amorphous Nb₀.₈Ti₀.₂O₂.₀₆N₀.₂₃", "formula": "Nb25Ti6N7O64", "method": "Quenched from the melt with the learned potential PET-MAD, which also gave the vibrations, and relaxed with its cell in r²SCAN (our DFT code). The gap with vibrations is from one snapshot, so its difference from the gap at rest is noisy. A gap is at Γ. It passes over one filled level for every 20 anions, and up to as many empty ones that are spread over fewer than ten atoms. The optical permittivity is from r²SCAN in VASP.", "check_against_measurements": {"summary": "Barriers for holes were compared with 18 photoemission values from three groups, mostly of simple oxides on GaN. A change of insulator within one group's values was 0.63 eV off, against 1.03 eV for predicting no change, but among the metal oxides alone it was hardly better than predicting no change. Barriers for electrons failed the same check (1.6 eV off, no better than no change), and oxynitrides, the interface's own dipole and the other properties are unchecked.", "properties": {"barrier for holes": {"bar": "missed, with an error in a change of 0.63 eV, where 0.5 was allowed and predicting no change gives 1.03", "least_change_taken_as_resolved": "0.65 eV"}}, "failed": {"barrier for electrons": "an error in a change of 1.63 eV, against a bar of 0.50 and 1.60 for predicting no change"}}, "known_limit": "Against 12 measured cases on GaN and SiC, ten of this method's conduction edges were within about 0.8 eV, as often high as low. MgO's was about 3 eV too low, and that of an oxide of Al and Ti 1.5 eV too high. So a change in the barrier for electrons between insulators was no better than predicting none.", "caveats": ["By our own rule, a cell is partly crystallised if its cations' strongest Bragg peak is over half a perfect crystal's. Glassy ones have 0.15 to 0.4 of it, and some lie between.", "The hybrid's gaps of these glasses can miss those of real films by about 2 eV either way. Silica's is 9.9 eV against a measured 8.9 (Afanas'ev and Stesmans, 2000), and MgO's barriers on GaN are 2.3 eV for holes and 0.1 for electrons, against a measured 1.2 and 2.8 (Supardan and colleagues, 2019)."], "quench_ps": 14.7, "partly_crystallised": false, "gap_ev": {"r2scan": 2.909, "hse06": 3.798, "dielectric_dependent_pbe0": 4.275, "dielectric_dependent_pbe0_with_vibrations": 4.268}, "cations": {"Nb": {"anions_around": 5.72, "median_bond_angstrom": 1.973}, "Ti": {"anions_around": 5.167, "median_bond_angstrom": 1.923}}, "largest_force_left_ev_angstrom": 0.039, "structure_from_learned_potential": {"lattice_angstrom": [[11.715, 0.0, 0.0], [0.0, 11.715, 0.0], [0.0, 0.0, 11.715]], "sites_fractional": [["O", 0.3343, 0.3128, 0.1675], ["Nb", 0.6313, 0.9917, 0.2391], ["Nb", 0.767, 0.7433, 0.3946], ["Nb", 0.6792, 0.5023, 0.2367], ["O", 0.5372, 0.6219, 0.9423], ["O", 0.1447, 0.2047, 0.0905], ["O", 0.759, 0.7754, 0.5473], ["Nb", 0.9435, 0.1952, 0.5511], ["Nb", 0.1134, 0.8278, 0.9833], ["O", 0.4898, 0.9747, 0.9116], ["O", 0.6944, 0.4206, 0.9044], ["O", 0.7597, 0.3807, 0.3064], ["Nb", 0.0202, 0.3208, 0.0515], ["Ti", 0.2421, 0.803, 0.6896], ["O", 0.8787, 0.9909, 0.7295], ["O", 0.4634, 0.2649, 0.5575], ["O", 0.4837, 0.5135, 0.5697], ["O", 0.1084, 0.874, 0.3781], ["Nb", 0.4318, 0.4364, 0.1677], ["O", 0.9044, 0.7468, 0.7177], ["Nb", 0.3943, 0.9415, 0.0431], ["Nb", 0.258, 0.709, 0.1849], ["O", 0.8412, 0.4977, 0.7401], ["O", 0.341, 0.7988, 0.3021], ["N", 0.2447, 0.9455, 0.9672], ["O", 0.2861, 0.0531, 0.4588], ["O", 0.3975, 0.7781, 0.0732], ["O", 0.6913, 0.2834, 0.7124], ["O", 0.9035, 0.191, 0.1144], ["Nb", 0.8046, 0.6413, 0.6576], ["N", 0.9149, 0.7364, 0.3168], ["O", 0.788, 0.9722, 0.9453], ["Ti", 0.7839, 0.107, 0.0205], ["N", 0.8014, 0.1267, 0.5551], ["O", 0.656, 0.0985, 0.1028], ["O", 0.9774, 0.7668, 0.1082], ["O", 0.9146, 0.2337, 0.713], ["Nb", 0.4991, 0.9595, 0.7515], ["O", 0.5836, 0.446, 0.0906], ["O", 0.6438, 0.0289, 0.7277], ["N", 0.3201, 0.9244, 0.7474], ["O", 0.5656, 0.8971, 0.114], ["Nb", 0.1721, 0.0431, 0.1137], ["O", 0.2349, 0.1501, 0.6609], ["O", 0.0138, 0.4445, 0.1399], ["O", 0.7769, 0.1897, 0.8887], ["Nb", 0.3746, 0.1271, 0.58], ["O", 0.9588, 0.8259, 0.9054], ["O", 0.4245, 0.1149, 0.7385], ["Nb", 0.4086, 0.8785, 0.4275], ["O", 0.4672, 0.991, 0.5687], ["N", 0.7087, 0.592, 0.3692], ["Ti", 0.8495, 0.8567, 0.0259], ["O", 0.0939, 0.8645, 0.6217], ["O", 0.2931, 0.1767, 0.9159], ["O", 0.5816, 0.6504, 0.1855], ["O", 0.6915, 0.8565, 0.3074], ["O", 0.9084, 0.9661, 0.3584], ["O", 0.8531, 0.9512, 0.1547], ["Nb", 0.5713, 0.734, 0.0608], ["O", 0.7267, 0.7592, 0.0233], ["O", 0.7358, 0.1006, 0.303], ["O", 0.8141, 0.5608, 0.1567], ["O", 0.9498, 0.5043, 0.3438], ["O", 0.2799, 0.8505, 0.5289], ["Nb", 0.5539, 0.3828, 0.6245], ["Nb", 0.247, 0.0624, 0.8043], ["Nb", 0.9995, 0.8702, 0.2524], ["Ti", 0.5423, 0.4674, 0.9268], ["O", 0.3444, 0.6826, 0.6765], ["O", 0.1617, 0.8621, 0.1648], ["Nb", 0.7713, 0.1228, 0.713], ["O", 0.1953, 0.6964, 0.032], ["O", 0.9258, 0.3613, 0.527], ["Nb", 0.9615, 0.5967, 0.2238], ["O", 0.1561, 0.3747, 0.9706], ["Nb", 0.8059, 0.359, 0.815], ["O", 0.0603, 0.0452, 0.2368], ["O", 0.0442, 0.9774, 0.0263], ["Nb", 0.8971, 0.105, 0.2762], ["O", 0.1278, 0.6414, 0.2443], ["O", 0.8703, 0.5868, 0.5256], ["Nb", 0.4965, 0.6774, 0.6195], ["N", 0.3345, 0.04, 0.1519], ["O", 0.0952, 0.0197, 0.7967], ["O", 0.5128, 0.4181, 0.7755], ["O", 0.5311, 0.8071, 0.7222], ["O", 0.9473, 0.2119, 0.3746], ["O", 0.6888, 0.413, 0.5359], ["Ti", 0.2792, 0.2961, 0.0123], ["O", 0.0544, 0.078, 0.5349], ["O", 0.1432, 0.789, 0.8184], ["O", 0.5244, 0.4372, 0.2947], ["Nb", 0.8206, 0.4453, 0.4468], ["Ti", 0.1513, 0.9593, 0.4936], ["Nb", 0.9913, 0.8859, 0.7505], ["N", 0.5001, 0.7612, 0.4832], ["O", 0.9271, 0.3532, 0.9284], ["O", 0.4025, 0.4056, 0.9865], ["O", 0.3452, 0.57, 0.1822], ["O", 0.5043, 0.9917, 0.3326], ["O", 0.6467, 0.6241, 0.6813]]}, "structure_after_r2scan": {"lattice_angstrom": [[11.744, -0.401, 0.333], [-0.401, 11.258, -0.082], [0.333, -0.082, 12.201]], "sites_fractional": [["O", 0.317, 0.3076, 0.1553], ["Nb", 0.6202, 0.0063, 0.2328], ["Nb", 0.7597, 0.7585, 0.3754], ["Nb", 0.6587, 0.486, 0.2446], ["O", 0.5534, 0.6343, 0.953], ["O", 0.1329, 0.1997, 0.0693], ["O", 0.7383, 0.7773, 0.5277], ["Nb", 0.9446, 0.2112, 0.5495], ["Nb", 0.1131, 0.7974, 0.9706], ["O", 0.4926, 0.9632, 0.9066], ["O", 0.7087, 0.439, 0.9081], ["O", 0.7366, 0.3694, 0.3106], ["Nb", 0.0236, 0.3353, 0.0254], ["Ti", 0.2319, 0.7858, 0.6906], ["O", 0.8771, 0.0159, 0.7544], ["O", 0.488, 0.2613, 0.578], ["O", 0.4653, 0.4973, 0.5708], ["O", 0.1107, 0.8878, 0.4097], ["Nb", 0.4218, 0.4342, 0.1602], ["O", 0.877, 0.7728, 0.7001], ["Nb", 0.3947, 0.9392, 0.0375], ["Nb", 0.257, 0.7077, 0.1883], ["O", 0.8378, 0.521, 0.7246], ["O", 0.3315, 0.7944, 0.3088], ["N", 0.2475, 0.9312, 0.9671], ["O", 0.3083, 0.0527, 0.4624], ["O", 0.393, 0.7794, 0.087], ["O", 0.7, 0.2986, 0.7171], ["O", 0.8986, 0.2263, 0.0841], ["Nb", 0.7909, 0.6553, 0.6288], ["N", 0.907, 0.727, 0.2991], ["O", 0.8051, 1.0, 0.0079], ["Ti", 0.7702, 0.1505, 0.0252], ["N", 0.8047, 0.1273, 0.5639], ["O", 0.6397, 0.1309, 0.1203], ["O", 0.9808, 0.7245, 0.0774], ["O", 0.9173, 0.2593, 0.706], ["Nb", 0.4991, 0.9453, 0.7509], ["O", 0.5793, 0.4355, 0.0917], ["O", 0.6439, 0.0285, 0.7325], ["N", 0.324, 0.8953, 0.7594], ["O", 0.5642, 0.9084, 0.1114], ["Nb", 0.1732, 0.0391, 0.1081], ["O", 0.241, 0.0883, 0.6547], ["O", 0.0284, 0.4651, 0.1148], ["O", 0.7716, 0.2031, 0.885], ["Nb", 0.3963, 0.1155, 0.5853], ["O", 0.9464, 0.8269, 0.8996], ["O", 0.4227, 0.1045, 0.7416], ["Nb", 0.399, 0.8737, 0.4298], ["O", 0.4796, 0.9813, 0.5734], ["N", 0.7027, 0.5954, 0.3574], ["Ti", 0.8815, 0.874, 0.0486], ["O", 0.0945, 0.8766, 0.6439], ["O", 0.3045, 0.1692, 0.9102], ["O", 0.5673, 0.639, 0.1876], ["O", 0.6801, 0.8573, 0.288], ["O", 0.9013, 0.9394, 0.3922], ["O", 0.9018, 0.9202, 0.1885], ["Nb", 0.588, 0.7382, 0.0748], ["O", 0.7426, 0.768, 0.0545], ["O", 0.7534, 0.088, 0.2871], ["O", 0.7987, 0.5397, 0.1465], ["O", 0.939, 0.4945, 0.3146], ["O", 0.2749, 0.8479, 0.5402], ["Nb", 0.5699, 0.4021, 0.6333], ["Nb", 0.256, 0.0424, 0.8135], ["Nb", 0.037, 0.8493, 0.2835], ["Ti", 0.5558, 0.4737, 0.9303], ["O", 0.3291, 0.6651, 0.6653], ["O", 0.1696, 0.8679, 0.1745], ["Nb", 0.769, 0.1395, 0.7165], ["O", 0.1972, 0.688, 0.0381], ["O", 0.9237, 0.375, 0.5125], ["Nb", 0.9402, 0.5974, 0.1883], ["O", 0.1708, 0.3741, 0.9477], ["Nb", 0.8186, 0.3855, 0.8084], ["O", 0.0695, 0.0416, 0.2441], ["O", 0.0451, 0.9473, 0.029], ["Nb", 0.9095, 0.0679, 0.304], ["O", 0.11, 0.6772, 0.2553], ["O", 0.8718, 0.6002, 0.5083], ["Nb", 0.4814, 0.6653, 0.6075], ["N", 0.3326, 0.0548, 0.1325], ["O", 0.0986, 0.0177, 0.8192], ["O", 0.5265, 0.4304, 0.7865], ["O", 0.5308, 0.7913, 0.7134], ["O", 0.9553, 0.2011, 0.3816], ["O", 0.6926, 0.4201, 0.5312], ["Ti", 0.2791, 0.2932, 0.002], ["O", 0.0591, 0.096, 0.5435], ["O", 0.1345, 0.7534, 0.8206], ["O", 0.5016, 0.4219, 0.2876], ["Nb", 0.8284, 0.451, 0.4251], ["Ti", 0.162, 0.9823, 0.5285], ["Nb", 0.9754, 0.9004, 0.7629], ["N", 0.485, 0.7533, 0.4774], ["O", 0.9439, 0.3826, 0.9067], ["O", 0.4049, 0.4115, 0.9887], ["O", 0.3242, 0.5614, 0.1891], ["O", 0.5006, 0.9971, 0.3373], ["O", 0.6333, 0.6021, 0.6579]]}, "run_times": ["r²SCAN and HSE06 on the channel's crystal in our DFT code (8 atoms): 8 s on 16 vCPUs (Intel Xeon).", "melt, quench and vibrations of the glass with PET-MAD, 6 runs (102 atoms): 1,437 to 2,042 s each on 4 vCPUs (AMD EPYC, Intel Xeon).", "r²SCAN relaxation of the glass in our DFT code, 6 runs (102 atoms): 473 to 756 s each on 16 vCPUs (AMD EPYC, Intel Xeon).", "levels of the glass in our DFT code, once with HSE06 and twice with dielectric-dependent PBE0, 6 runs (102 atoms): 294 to 626 s each on 16 vCPUs (AMD EPYC, Intel Xeon).", "melt and quench of the insulator on the channel with PET-MAD, 10 runs (278 atoms): 793 to 4,846 s each on 16 vCPUs (AMD EPYC, Intel Xeon).", "r²SCAN relaxation of the stack in our DFT code, 10 runs (374 atoms): 281 to 1,513 s each on 16 vCPUs (AMD EPYC, Intel Xeon)."]}